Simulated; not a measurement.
{"formula": "Ti3Rh2In3", "space_group": "P-62m", "property": "electric field gradients and quadrupole couplings", "method": {"name": "r²SCAN", "program": "dft", "known_error": "In our tests on 74 crystals, 83 quadrupole couplings of various elements lay typically 10% from the measured ones, and within 25% four times in five, though small ones can be far off."}, "notes": ["The gradients are for atoms at rest. Vzz is the tensor's principal value of largest size. A coupling is the size of eQVzz/h, for the isotope's tabulated quadrupole moment Q (Stone, IAEA, INDC(NDS)-0833, 2021).", "Spin–orbit coupling is left out, which can move the gradients at and beside In. In our tests it moved some heavy elements' by next to nothing, and Bi's in Bi₂Se₃ by over half."], "caution": "Some of these results are doubtful; see the notes after them.", "structure": {"cell": {"a": 7.277, "c": 3.07}, "sites": [["Ti", "3f", 0.4189, 0, 0], ["Rh", "2d", "1/3", "2/3", 0.5], ["In", "3g", 0.7634, 0, 0.5]], "relaxed_in": "r²SCAN", "starting_structure": "a calculated one from the Materials Project"}, "values": {"sites": {"Ti": {"Vzz_1e21_V_per_m2": 3.66, "asymmetry": 0.27, "isotope": "49Ti", "quadrupole_coupling_size_MHz": 21.9, "highest_NQR_line_MHz": 4.65}, "Rh": {"Vzz_1e21_V_per_m2": 7.16, "asymmetry": 0.0}, "In": {"Vzz_1e21_V_per_m2": -8.98, "asymmetry": 0.49, "Vzz_axis": "at right angles to c", "isotope": "115In", "quadrupole_coupling_size_MHz": 168, "highest_NQR_line_MHz": 27.4}}}, "ground_state": {"method": "r²SCAN", "program": "dft", "energy_above_hull_meV_per_atom": 0, "magnetic_order": "none"}, "notes_on_the_results": {"notes": ["By Löwdin's projections, In's p orbital along the axis of Vzz holds 0.94 electrons, and the two across it 0.76 each on average. These counts move charge from anions to cations, so they compare only between sites with like neighbours, and to about 0.03 electron. So small an imbalance says little about the gradient.", "At Ti and Rh, a coarser mesh of k-points may change the gradient by up to a quarter, or by 0.04 × 10²¹ V/m² where it is small."]}, "run_times": {"this_property": ["r²SCAN single point with electric field gradients (8 atoms, 3,267 k-points): 19 s on 16 vCPUs (AMD EPYC).", "r²SCAN single point with electric field gradients (8 atoms, 1,701 k-points): 18 s on 4 vCPUs (AMD EPYC).", "r²SCAN single point (8 atoms, 784 k-points): 12 s on 4 vCPUs (AMD EPYC).", "Together these used 7.1 vCPU-minutes."]}}